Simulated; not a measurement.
{"formula": "EuPt4B", "space_group": "P6/mmm", "property": "orbital make-up of the electronic states", "method": {"name": "r²SCAN, with Löwdin's projections of the states", "program": "our DFT code", "known_error": "In our tests on 61 crystals, our DFT code and VASP agreed within 0.05 eV on a centre and 1 point on a share nine times in ten, but another choice of orbitals often changes a share by 10 to 60% of itself, and typically moves a centre by 0.1 eV, or by 0.3 for an early metal's d and 0.7 for a metal's p."}, "notes": ["Our DFT code projects the states on free atoms' orbitals, made orthogonal by Löwdin's method, and our own script averages over energy, so counts and shares are approximate.", "A shell's centre is the mean energy of the middle 80% of its filled states, over all its element's atoms, and its marks are the means around their 10% and 90% points. Its count includes its share of the bonds, so a formally empty shell has one too.", "Energies are from the Fermi level, and states are counted down to −12 eV, or −17 for Eu 5d and B 2p. A shell may have gaps between its marks, so its centre is a mean and needn't be a level. Weight in a distant band can pull a mark far out, and the centre too.", "Densities of states are of both spins, and are converged to about 5%, except beside narrow peaks and in dips. Those at the Fermi level are averaged over about 0.1 eV, so beside a steep edge they take in its tail.", "The rest of the states lies in shells that aren't named, such as most elements' outer s, or in no orbital, as between the atoms. Most metals' empty p shells aren't projected on, so their neighbours' counts and shares take in part of that weight.", "The d shell of Eu is wide enough to take in part of the neighbours' states, so its weight in the filled states and at the Fermi level can be too high.", "These states are calculated without spin–orbit coupling, which would split Eu 4f and Pt 5d.", "The remaining notes are on the crystal's structure and ground state.", "r²SCAN puts Eu's filled 4f levels too high, which narrows the gap of a compound of divalent Eu or closes it, and its volume can be 5% too small. It also binds trivalent Eu too weakly, by about 0.6 eV for each Eu atom beyond its usual error, in our test against measurement.", "r²SCAN can choose the wrong magnetic order in a metal."], "caution": "The crystal's structure or ground state is in some doubt; see the notes after the results.", "values": {"filled_shells": {"Eu 5d": {"electrons_per_atom": 1.7, "centre_eV": -3.53, "lower_mark_eV": -7.5, "upper_mark_eV": -0.8}, "Eu 4f": {"electrons_per_atom": 6.8, "centre_eV": -0.34, "lower_mark_eV": -0.8, "upper_mark_eV": -0.1}, "Pt 5d": {"electrons_per_atom": 8.9, "centre_eV": -3.38, "lower_mark_eV": -6.1, "upper_mark_eV": -1.0}, "B 2p": {"electrons_per_atom": 2.5, "centre_eV": -5.26, "lower_mark_eV": -7.7, "upper_mark_eV": -1.2}}, "states_at_the_fermi_level_per_eV_per_atom": 0.98, "mean_states_per_eV_per_atom_in_ranges_from_the_fermi_level": {"−1.5 to 0 eV": 1.52, "−0.3 to 0 eV": 2.45, "0 to 0.3 eV": 0.39, "0 to 1.5 eV": 0.34}, "shares_at_the_fermi_level_percent": {"Eu 4f": 56, "Pt 5d": 33, "B 2p": 3, "Eu 5d": 2, "the rest": 6}, "states_at_the_fermi_level_per_eV_per_atom_of_its_element": {"Eu 5d": 0.13, "Eu 4f": 3.31, "Pt 5d": 0.48, "B 2p": 0.16}}, "structure": {"cell": {"a": 5.49, "c": 7.579}, "sites": [["Eu", "1a", 0, 0, 0], ["Eu", "1b", 0, 0, 0.5], ["Pt", "2c", "1/3", "2/3", 0], ["Pt", "6i", 0.5, 0, 0.301], ["B", "2d", "1/3", "2/3", 0.5]], "relaxed_in": "r²SCAN", "starting_structure": "a measured one from the Crystallography Open Database"}, "ground_state": {"method": "r²SCAN", "program": "our DFT code", "energy_above_hull_meV_per_atom": 0, "magnetic_order": "ferromagnetic", "kind_of_order_is_decided_in_this_method": false}, "notes_on_the_results": {"notes": ["Within 1.5 eV of the Fermi level the density of states, per eV and atom and averaged over about 0.1 eV, is highest (3.24) at −0.25 eV. It stays above half of that from −0.47 to −0.08 eV. Within 1.5 eV of the Fermi level it is lowest (0.23) at +0.40 eV.", "The remaining notes are on the crystal's structure and ground state.", "The magnetic order is undecided, since the lowest states are too close to rank with confidence."]}, "run_times": {"this_property": ["Our DFT code, r²SCAN single point with density of states (12 atoms, 320 k-points, 1,764-point k-mesh for the density of states, spin-polarised): 63 s on 16 vCPUs (AMD EPYC)."]}}